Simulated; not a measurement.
{"material": "amorphous Hf₀.₇Ga₀.₃O₁.₈₅ on 4H-SiC", "family": "amorphous insulators on GaN and silicon carbide", "design": {"channel": "4H-SiC", "host": "Hf", "guest": "Ga", "share": 0.3, "nitrogen": 0}, "what": "one periodic stack of amorphous Hf₀.₇Ga₀.₃O₁.₈₅ and 4H-SiC(0001), with two interfaces", "formula": "Ga10Hf24C120H24O75Si120", "method": "Quenched from the melt with the learned potential PET-MAD, and partly relaxed in r²SCAN with the channel's inner planes held. The barriers use this stack's line-up, HSE06 edges for the channel, and dielectric-dependent PBE0 edges for the vibrating glass. The channel is two mirrored halves, whose backs are capped with hydrogen and face each other across a gap.", "check_against_measurements": {"summary": "Barriers for holes were compared with 18 photoemission values from three groups, mostly of simple oxides on GaN. A change of insulator within one group's values was 0.63 eV off, against 1.03 eV for predicting no change, but among the metal oxides alone it was hardly better than predicting no change. Barriers for electrons failed the same check (1.6 eV off, no better than no change), and oxynitrides, the interface's own dipole and the other properties are unchecked.", "properties": {"barrier for holes": {"bar": "missed, with an error in a change of 0.63 eV, where 0.5 was allowed and predicting no change gives 1.03", "least_change_taken_as_resolved": "0.65 eV"}}, "failed": {"barrier for electrons": "an error in a change of 1.63 eV, against a bar of 0.50 and 1.60 for predicting no change"}}, "known_limit": "Against 12 measured cases on GaN and SiC, ten of this method's conduction edges were within about 0.8 eV, as often high as low. MgO's was about 3 eV too low, and that of an oxide of Al and Ti 1.5 eV too high. So a change in the barrier for electrons between insulators was no better than predicting none.", "caveats": ["By our own rule, a cell is partly crystallised if its cations' strongest Bragg peak is over half a perfect crystal's. Glassy ones have 0.15 to 0.4 of it, and some lie between.", "The hybrid's gaps of these glasses can miss those of real films by about 2 eV either way. Silica's is 9.9 eV against a measured 8.9 (Afanas'ev and Stesmans, 2000), and MgO's barriers on GaN are 2.3 eV for holes and 0.1 for electrons, against a measured 1.2 and 2.8 (Supardan and colleagues, 2019)."], "against_photoemission": "This very pair wasn't compared. In the check's HfO₂ on 4H-SiC, the insulator's conduction edge over the channel's valence edge is 0.23 eV above one group's measured value, and the barrier for holes is 0.57 eV above one group's measured value. This design may miss by another amount.", "quench_ps": 13.8, "partly_crystallised": false, "strongest_bragg_peak_of_the_cations": 0.242, "barriers_ev": {"electrons": 0.853, "holes": 1.978}, "r2scan_gap_at_one_k_point_ev": 2.531, "largest_force_left_ev_angstrom": 0.085, "structure_from_learned_potential": {"lattice_angstrom": [[9.228, 5.328, 0.0], [-9.228, 5.328, 0.0], [0.0, 0.0, 43.48]], "sites_fractional": [["Si", 0.9992, 0.5063, 0.6289], ["Si", 0.1722, 0.8395, 0.6308], ["Si", 0.9972, 0.0036, 0.6316], ["Si", 0.1628, 0.339, 0.6312], ["Si", 0.3373, 0.6721, 0.6306], ["Si", 0.3342, 0.1699, 0.6326], ["Si", 0.4986, 0.5001, 0.6345], ["Si", 0.6645, 0.8361, 0.6309], ["Si", 0.5022, 0.0077, 0.6292], ["Si", 0.6682, 0.3385, 0.6279], ["Si", 0.8328, 0.6718, 0.6296], ["Si", 0.8342, 0.1731, 0.6282], ["C", 0.169, 0.6706, 0.6162], ["C", 0.3344, 0.0058, 0.6157], ["C", 0.166, 0.171, 0.6181], ["C", 0.3344, 0.5023, 0.6175], ["C", 0.5005, 0.8383, 0.616], ["C", 0.4985, 0.3366, 0.6172], ["C", 0.6632, 0.6673, 0.6171], ["C", 0.8322, 0.0027, 0.6161], ["C", 0.6678, 0.1716, 0.6144], ["C", 0.8342, 0.5065, 0.6149], ["C", 0.0018, 0.8385, 0.617], ["C", 0.0004, 0.3399, 0.6149], ["Si", 0.1674, 0.6674, 0.5724], ["Si", 0.3333, 0.0013, 0.5725], ["Si", 0.1666, 0.1673, 0.5733], ["Si", 0.3339, 0.5001, 0.5732], ["Si", 0.4999, 0.834, 0.5725], ["Si", 0.4989, 0.334, 0.573], ["Si", 0.6652, 0.666, 0.573], ["Si", 0.8331, 0.9999, 0.5725], ["Si", 0.6665, 0.1671, 0.5716], ["Si", 0.8336, 0.5012, 0.5718], ["Si", 0.0004, 0.8346, 0.5728], ["Si", 0.0005, 0.3347, 0.5719], ["C", 0.1667, 0.5, 0.558], ["C", 0.3333, 0.8333, 0.558], ["C", 0.1667, 1.0, 0.558], ["C", 0.3333, 0.3333, 0.558], ["C", 0.5, 0.6667, 0.558], ["C", 0.5, 0.1667, 0.558], ["C", 0.6667, 0.5, 0.558], ["C", 0.8333, 0.8333, 0.558], ["C", 0.6667, 1.0, 0.558], ["C", 0.8333, 0.3333, 0.558], ["C", 0.0, 0.6667, 0.558], ["C", 0.0, 0.1667, 0.558], ["Si", 0.1667, 0.5, 0.5145], ["Si", 0.3333, 0.8333, 0.5145], ["Si", 0.1667, 1.0, 0.5145], ["Si", 0.3333, 0.3333, 0.5145], ["Si", 0.5, 0.6667, 0.5145], ["Si", 0.5, 0.1667, 0.5145], ["Si", 0.6667, 0.5, 0.5145], ["Si", 0.8333, 0.8333, 0.5145], ["Si", 0.6667, 1.0, 0.5145], ["Si", 0.8333, 0.3333, 0.5145], ["Si", 0.0, 0.6667, 0.5145], ["Si", 0.0, 0.1667, 0.5145], ["C", 0.1667, 0.6667, 0.5], ["C", 0.3333, 0.0, 0.5], ["C", 0.1667, 0.1667, 0.5], ["C", 0.3333, 0.5, 0.5], ["C", 0.5, 0.8333, 0.5], ["C", 0.5, 0.3333, 0.5], ["C", 0.6667, 0.6667, 0.5], ["C", 0.8333, 0.0, 0.5], ["C", 0.6667, 0.1667, 0.5], ["C", 0.8333, 0.5, 0.5], ["C", 0.0, 0.8333, 0.5], ["C", 0.0, 0.3333, 0.5], ["Si", 0.1667, 0.6667, 0.4565], ["Si", 0.3333, 0.0, 0.4565], ["Si", 0.1667, 0.1667, 0.4565], ["Si", 0.3333, 0.5, 0.4565], ["Si", 0.5, 0.8333, 0.4565], ["Si", 0.5, 0.3333, 0.4565], ["Si", 0.6667, 0.6667, 0.4565], ["Si", 0.8333, 0.0, 0.4565], ["Si", 0.6667, 0.1667, 0.4565], ["Si", 0.8333, 0.5, 0.4565], ["Si", 0.0, 0.8333, 0.4565], ["Si", 0.0, 0.3333, 0.4565], ["C", 1.0, 0.5, 0.4422], ["C", 0.1667, 0.8333, 0.4422], ["C", 0.0, 0.0, 0.4422], ["C", 0.1667, 0.3333, 0.4422], ["C", 0.3333, 0.6667, 0.4422], ["C", 0.3333, 0.1667, 0.4422], ["C", 0.5, 0.5, 0.4422], ["C", 0.6667, 0.8333, 0.4422], ["C", 0.5, 1.0, 0.4422], ["C", 0.6667, 0.3333, 0.4422], ["C", 0.8333, 0.6667, 0.4422], ["C", 0.8333, 0.1667, 0.4422], ["Si", 1.0, 0.5, 0.3986], ["Si", 0.1667, 0.8333, 0.3986], ["Si", 0.0, 0.0, 0.3986], ["Si", 0.1667, 0.3333, 0.3986], ["Si", 0.3333, 0.6667, 0.3986], ["Si", 0.3333, 0.1667, 0.3986], ["Si", 0.5, 0.5, 0.3986], ["Si", 0.6667, 0.8333, 0.3986], ["Si", 0.5, 1.0, 0.3986], ["Si", 0.6667, 0.3333, 0.3986], ["Si", 0.8333, 0.6667, 0.3986], ["Si", 0.8333, 0.1667, 0.3986], ["C", 0.1667, 0.6667, 0.3841], ["C", 0.3333, 0.0, 0.3841], ["C", 0.1667, 0.1667, 0.3841], ["C", 0.3333, 0.5, 0.3841], ["C", 0.5, 0.8333, 0.3841], ["C", 0.5, 0.3333, 0.3841], ["C", 0.6667, 0.6667, 0.3841], ["C", 0.8333, 0.0, 0.3841], ["C", 0.6667, 0.1667, 0.3841], ["C", 0.8333, 0.5, 0.3841], ["C", 0.0, 0.8333, 0.3841], ["C", 0.0, 0.3333, 0.3841], ["H", 0.1667, 0.6667, 0.3595], ["H", 0.3333, 0.0, 0.3595], ["H", 0.1667, 0.1667, 0.3595], ["H", 0.3333, 0.5, 0.3595], ["H", 0.5, 0.8333, 0.3595], ["H", 0.5, 0.3333, 0.3595], ["H", 0.6667, 0.6667, 0.3595], ["H", 0.8333, 0.0, 0.3595], ["H", 0.6667, 0.1667, 0.3595], ["H", 0.8333, 0.5, 0.3595], ["H", 0.0, 0.8333, 0.3595], ["H", 0.0, 0.3333, 0.3595], ["Si", 0.0001, 0.496, 0.9986], ["Si", 0.1644, 0.8304, 0.999], ["Si", 0.0024, 0.9988, 0.0002], ["Si", 0.1701, 0.3341, 0.0003], ["Si", 0.3311, 0.6664, 0.9996], ["Si", 0.3326, 0.1655, 0.9992], ["Si", 0.4994, 0.5014, 0.9987], ["Si", 0.6677, 0.8327, 0.001], ["Si", 0.499, 0.9992, 0.0004], ["Si", 0.6653, 0.3357, 0.9975], ["Si", 0.8317, 0.6635, 1.0], ["Si", 0.8327, 0.1661, 0.999], ["C", 0.1645, 0.6643, 0.0139], ["C", 0.3313, 0.9982, 0.0138], ["C", 0.1672, 0.1661, 0.0144], ["C", 0.335, 0.5018, 0.0141], ["C", 0.4996, 0.8318, 0.0144], ["C", 0.499, 0.3342, 0.0131], ["C", 0.6656, 0.6649, 0.0144], ["C", 0.8347, 0.0008, 0.0141], ["C", 0.6671, 0.1688, 0.0132], ["C", 0.834, 0.4979, 0.0133], ["C", 0.9989, 0.831, 0.0143], ["C", 0.9998, 0.3309, 0.0138], ["Si", 0.166, 0.6662, 0.0576], ["Si", 0.3327, 0.9996, 0.0575], ["Si", 0.1668, 0.1665, 0.0578], ["Si", 0.334, 0.5005, 0.0577], ["Si", 0.4997, 0.8328, 0.0579], ["Si", 0.4999, 0.3337, 0.0572], ["Si", 0.6661, 0.666, 0.0579], ["Si", 0.8338, 0.0005, 0.0578], ["Si", 0.6671, 0.1677, 0.0573], ["Si", 0.8336, 0.4994, 0.0573], ["Si", 0.9999, 0.8328, 0.0578], ["Si", 0.9996, 0.3328, 0.0576], ["C", 0.1667, 0.5, 0.0723], ["C", 0.3333, 0.8333, 0.0723], ["C", 0.1667, 1.0, 0.0723], ["C", 0.3333, 0.3333, 0.0723], ["C", 0.5, 0.6667, 0.0723], ["C", 0.5, 0.1667, 0.0723], ["C", 0.6667, 0.5, 0.0723], ["C", 0.8333, 0.8333, 0.0723], ["C", 0.6667, 1.0, 0.0723], ["C", 0.8333, 0.3333, 0.0723], ["C", 0.0, 0.6667, 0.0723], ["C", 0.0, 0.1667, 0.0723], ["Si", 0.1667, 0.5, 0.1158], ["Si", 0.3333, 0.8333, 0.1158], ["Si", 0.1667, 1.0, 0.1158], ["Si", 0.3333, 0.3333, 0.1158], ["Si", 0.5, 0.6667, 0.1158], ["Si", 0.5, 0.1667, 0.1158], ["Si", 0.6667, 0.5, 0.1158], ["Si", 0.8333, 0.8333, 0.1158], ["Si", 0.6667, 1.0, 0.1158], ["Si", 0.8333, 0.3333, 0.1158], ["Si", 0.0, 0.6667, 0.1158], ["Si", 0.0, 0.1667, 0.1158], ["C", 0.1667, 0.6667, 0.1303], ["C", 0.3333, 0.0, 0.1303], ["C", 0.1667, 0.1667, 0.1303], ["C", 0.3333, 0.5, 0.1303], ["C", 0.5, 0.8333, 0.1303], ["C", 0.5, 0.3333, 0.1303], ["C", 0.6667, 0.6667, 0.1303], ["C", 0.8333, 0.0, 0.1303], ["C", 0.6667, 0.1667, 0.1303], ["C", 0.8333, 0.5, 0.1303], ["C", 0.0, 0.8333, 0.1303], ["C", 0.0, 0.3333, 0.1303], ["Si", 0.1667, 0.6667, 0.1737], ["Si", 0.3333, 0.0, 0.1737], ["Si", 0.1667, 0.1667, 0.1737], ["Si", 0.3333, 0.5, 0.1737], ["Si", 0.5, 0.8333, 0.1737], ["Si", 0.5, 0.3333, 0.1737], ["Si", 0.6667, 0.6667, 0.1737], ["Si", 0.8333, 0.0, 0.1737], ["Si", 0.6667, 0.1667, 0.1737], ["Si", 0.8333, 0.5, 0.1737], ["Si", 0.0, 0.8333, 0.1737], ["Si", 0.0, 0.3333, 0.1737], ["C", 1.0, 0.5, 0.1881], ["C", 0.1667, 0.8333, 0.1881], ["C", 0.0, 0.0, 0.1881], ["C", 0.1667, 0.3333, 0.1881], ["C", 0.3333, 0.6667, 0.1881], ["C", 0.3333, 0.1667, 0.1881], ["C", 0.5, 0.5, 0.1881], ["C", 0.6667, 0.8333, 0.1881], ["C", 0.5, 1.0, 0.1881], ["C", 0.6667, 0.3333, 0.1881], ["C", 0.8333, 0.6667, 0.1881], ["C", 0.8333, 0.1667, 0.1881], ["Si", 1.0, 0.5, 0.2316], ["Si", 0.1667, 0.8333, 0.2316], ["Si", 0.0, 0.0, 0.2316], ["Si", 0.1667, 0.3333, 0.2316], ["Si", 0.3333, 0.6667, 0.2316], ["Si", 0.3333, 0.1667, 0.2316], ["Si", 0.5, 0.5, 0.2316], ["Si", 0.6667, 0.8333, 0.2316], ["Si", 0.5, 1.0, 0.2316], ["Si", 0.6667, 0.3333, 0.2316], ["Si", 0.8333, 0.6667, 0.2316], ["Si", 0.8333, 0.1667, 0.2316], ["C", 0.1667, 0.6667, 0.2461], ["C", 0.3333, 0.0, 0.2461], ["C", 0.1667, 0.1667, 0.2461], ["C", 0.3333, 0.5, 0.2461], ["C", 0.5, 0.8333, 0.2461], ["C", 0.5, 0.3333, 0.2461], ["C", 0.6667, 0.6667, 0.2461], ["C", 0.8333, 0.0, 0.2461], ["C", 0.6667, 0.1667, 0.2461], ["C", 0.8333, 0.5, 0.2461], ["C", 0.0, 0.8333, 0.2461], ["C", 0.0, 0.3333, 0.2461], ["H", 0.1667, 0.6667, 0.2707], ["H", 0.3333, 0.0, 0.2707], ["H", 0.1667, 0.1667, 0.2707], ["H", 0.3333, 0.5, 0.2707], ["H", 0.5, 0.8333, 0.2707], ["H", 0.5, 0.3333, 0.2707], ["H", 0.6667, 0.6667, 0.2707], ["H", 0.8333, 0.0, 0.2707], ["H", 0.6667, 0.1667, 0.2707], ["H", 0.8333, 0.5, 0.2707], ["H", 0.0, 0.8333, 0.2707], ["H", 0.0, 0.3333, 0.2707], ["O", 0.138, 0.9294, 0.7212], ["Hf", 0.6921, 0.062, 0.8179], ["O", 0.9117, 0.1558, 0.8295], ["O", 0.6608, 0.3525, 0.9602], ["O", 0.019, 0.8951, 0.9073], ["O", 0.493, 0.492, 0.6732], ["Hf", 0.118, 0.3165, 0.8172], ["O", 0.2215, 0.9549, 0.7776], ["O", 0.9126, 0.2678, 0.8919], ["O", 0.4376, 0.4379, 0.9], ["Ga", 0.3415, 0.3095, 0.865], ["O", 0.8347, 0.6702, 0.6678], ["O", 0.954, 0.0196, 0.7299], ["Hf", 0.0321, 0.7716, 0.8715], ["O", 0.0863, 0.1796, 0.9134], ["O", 0.179, 0.3416, 0.9629], ["O", 0.9199, 0.8071, 0.7755], ["O", 0.5634, 0.0382, 0.8983], ["O", 0.5062, 0.9827, 0.7882], ["Hf", 0.5813, 0.0159, 0.7455], ["Hf", 0.1623, 0.5292, 0.6958], ["O", 0.1943, 0.2416, 0.7184], ["Hf", 0.8381, 0.8245, 0.9339], ["Hf", 0.8379, 0.3647, 0.7585], ["Ga", 0.9348, 0.9473, 0.8074], ["O", 0.9968, 0.5183, 0.6678], ["O", 0.2302, 0.7231, 0.7879], ["Hf", 0.8648, 0.4071, 0.8685], ["O", 0.3484, 0.4193, 0.8253], ["O", 0.1571, 0.8189, 0.9613], ["O", 0.7729, 0.1695, 0.7749], ["O", 0.6695, 0.3503, 0.7807], ["O", 0.0097, 0.3654, 0.722], ["Hf", 0.6303, 0.4641, 0.9259], ["O", 0.965, 0.5587, 0.7783], ["O", 0.1876, 0.5073, 0.9134], ["O", 0.7065, 0.7534, 0.7227], ["O", 0.322, 0.6631, 0.9616], ["Ga", 0.6709, 0.1855, 0.6889], ["O", 0.666, 0.3539, 0.892], ["O", 0.5031, 0.7773, 0.913], ["O", 0.7085, 0.2369, 0.8429], ["O", 0.3234, 0.1604, 0.9618], ["Hf", 0.1447, 0.6717, 0.9297], ["Ga", 0.3202, 0.0025, 0.6914], ["O", 0.9197, 0.663, 0.7215], ["Hf", 0.163, 0.0913, 0.7531], ["O", 0.9658, 0.5801, 0.9014], ["Hf", 0.3908, 0.572, 0.9267], ["Hf", 0.0836, 0.7583, 0.7557], ["O", 0.0418, 0.4475, 0.8354], ["O", 0.8172, 0.6595, 0.9625], ["O", 0.0834, 0.1261, 0.7919], ["O", 0.5002, 0.5119, 0.9596], ["Hf", 0.5167, 0.1612, 0.8695], ["O", 0.4888, 0.8133, 0.7312], ["Hf", 0.9727, 0.1786, 0.7018], ["Ga", 0.3241, 0.9094, 0.8088], ["O", 0.7296, 0.6557, 0.9069], ["Hf", 0.511, 0.3725, 0.7936], ["O", 0.3491, 0.5409, 0.7183], ["Ga", 0.4828, 0.6177, 0.8256], ["Ga", 0.5139, 0.862, 0.8723], ["O", 0.3431, 0.6703, 0.6687], ["Hf", 0.0208, 0.3133, 0.9329], ["Hf", 0.6904, 0.7174, 0.7704], ["O", 0.9808, 0.0023, 0.6698], ["O", 0.3348, 0.1489, 0.8915], ["O", 0.7497, 0.3603, 0.7179], ["O", 0.1391, 0.3465, 0.6688], ["O", 0.9033, 0.5889, 0.8447], ["O", 0.4592, 0.9764, 0.8433], ["O", 0.6315, 0.5844, 0.8099], ["O", 0.4894, 0.6948, 0.7864], ["O", 0.4722, 0.0846, 0.7203], ["Hf", 0.3144, 0.6279, 0.7612], ["O", 0.9588, 0.9182, 0.8487], ["O", 0.1847, 0.6699, 0.7288], ["Hf", 0.6402, 0.9826, 0.9339], ["O", 0.2125, 0.8119, 0.896], ["O", 0.4529, 0.2584, 0.8363], ["O", 0.8329, 0.1646, 0.9599], ["O", 0.51, 0.0287, 0.6668], ["O", 0.7505, 0.9082, 0.7941], ["Hf", 0.9094, 0.8396, 0.7044], ["O", 0.5444, 0.5082, 0.7519], ["O", 0.0073, 0.4843, 0.9604], ["O", 0.0074, 0.9887, 0.9624], ["O", 0.8368, 0.1871, 0.6656], ["O", 0.5072, 0.9955, 0.9634], ["O", 0.1552, 0.8059, 0.8337], ["O", 0.1893, 0.8463, 0.6681], ["O", 0.1457, 0.2281, 0.8571], ["O", 0.3389, 0.1669, 0.6707], ["O", 0.3696, 0.2503, 0.7584], ["Ga", 0.533, 0.7256, 0.6988], ["O", 0.4172, 0.6839, 0.8548], ["Hf", 0.4059, 0.3851, 0.7173], ["Hf", 0.188, 0.077, 0.9268], ["Hf", 0.9301, 0.0788, 0.8723], ["O", 0.8065, 0.9739, 0.9112], ["O", 0.6798, 0.8401, 0.9629], ["O", 0.7505, 0.1019, 0.7163], ["O", 0.7025, 0.9562, 0.8558], ["Ga", 0.0571, 0.6119, 0.8171], ["Ga", 0.8359, 0.5159, 0.6905], ["O", 0.6855, 0.3472, 0.6655], ["O", 0.6612, 0.8324, 0.6683], ["O", 0.1843, 0.4378, 0.7784]]}, "structure_after_r2scan": {"lattice_angstrom": [[9.228, 5.328, 0.0], [-9.228, 5.328, 0.0], [0.0, 0.0, 43.48]], "sites_fractional": [["Si", 0.9991, 0.5021, 0.6289], ["Si", 0.1693, 0.8365, 0.6305], ["Si", 0.9968, 0.9989, 0.6316], ["Si", 0.1625, 0.334, 0.6316], ["Si", 0.3322, 0.6678, 0.6306], ["Si", 0.3356, 0.1676, 0.634], ["Si", 0.5003, 0.5017, 0.634], ["Si", 0.6639, 0.8332, 0.6314], ["Si", 0.5023, 0.0042, 0.6291], ["Si", 0.6684, 0.3349, 0.6282], ["Si", 0.8333, 0.6671, 0.6295], ["Si", 0.8346, 0.1696, 0.6284], ["C", 0.1665, 0.6686, 0.6158], ["C", 0.3344, 0.0036, 0.6162], ["C", 0.167, 0.1672, 0.6187], ["C", 0.3336, 0.4996, 0.6176], ["C", 0.4991, 0.8346, 0.6163], ["C", 0.4987, 0.335, 0.6179], ["C", 0.665, 0.6663, 0.6171], ["C", 0.832, 0.9997, 0.6163], ["C", 0.6679, 0.1684, 0.6145], ["C", 0.8336, 0.5022, 0.6148], ["C", 0.0004, 0.8349, 0.6165], ["C", 0.0008, 0.3362, 0.615], ["Si", 0.1667, 0.6671, 0.5724], ["Si", 0.3333, 0.001, 0.5727], ["Si", 0.1671, 0.1667, 0.5736], ["Si", 0.3336, 0.4995, 0.5733], ["Si", 0.4997, 0.8334, 0.5727], ["Si", 0.4988, 0.3336, 0.5732], ["Si", 0.6656, 0.666, 0.573], ["Si", 0.8329, 0.9994, 0.5726], ["Si", 0.6668, 0.1666, 0.5717], ["Si", 0.8336, 0.5005, 0.5718], ["Si", 0.0001, 0.8338, 0.5727], ["Si", 0.0006, 0.3341, 0.572], ["C", 0.1667, 0.5, 0.558], ["C", 0.3333, 0.8333, 0.558], ["C", 0.1667, 1.0, 0.558], ["C", 0.3333, 0.3333, 0.558], ["C", 0.5, 0.6667, 0.558], ["C", 0.5, 0.1667, 0.558], ["C", 0.6667, 0.5, 0.558], ["C", 0.8333, 0.8333, 0.558], ["C", 0.6667, 1.0, 0.558], ["C", 0.8333, 0.3333, 0.558], ["C", 0.0, 0.6667, 0.558], ["C", 0.0, 0.1667, 0.558], ["Si", 0.1667, 0.5, 0.5145], ["Si", 0.3333, 0.8333, 0.5145], ["Si", 0.1667, 1.0, 0.5145], ["Si", 0.3333, 0.3333, 0.5145], ["Si", 0.5, 0.6667, 0.5145], ["Si", 0.5, 0.1667, 0.5145], ["Si", 0.6667, 0.5, 0.5145], ["Si", 0.8333, 0.8333, 0.5145], ["Si", 0.6667, 1.0, 0.5145], ["Si", 0.8333, 0.3333, 0.5145], ["Si", 0.0, 0.6667, 0.5145], ["Si", 0.0, 0.1667, 0.5145], ["C", 0.1667, 0.6667, 0.5], ["C", 0.3333, 0.0, 0.5], ["C", 0.1667, 0.1667, 0.5], ["C", 0.3333, 0.5, 0.5], ["C", 0.5, 0.8333, 0.5], ["C", 0.5, 0.3333, 0.5], ["C", 0.6667, 0.6667, 0.5], ["C", 0.8333, 0.0, 0.5], ["C", 0.6667, 0.1667, 0.5], ["C", 0.8333, 0.5, 0.5], ["C", 0.0, 0.8333, 0.5], ["C", 0.0, 0.3333, 0.5], ["Si", 0.1667, 0.6667, 0.4565], ["Si", 0.3333, 0.0, 0.4565], ["Si", 0.1667, 0.1667, 0.4565], ["Si", 0.3333, 0.5, 0.4565], ["Si", 0.5, 0.8333, 0.4565], ["Si", 0.5, 0.3333, 0.4565], ["Si", 0.6667, 0.6667, 0.4565], ["Si", 0.8333, 0.0, 0.4565], ["Si", 0.6667, 0.1667, 0.4565], ["Si", 0.8333, 0.5, 0.4565], ["Si", 0.0, 0.8333, 0.4565], ["Si", 0.0, 0.3333, 0.4565], ["C", 1.0, 0.5, 0.4422], ["C", 0.1667, 0.8333, 0.4422], ["C", 0.0, 0.0, 0.4422], ["C", 0.1667, 0.3333, 0.4422], ["C", 0.3333, 0.6667, 0.4422], ["C", 0.3333, 0.1667, 0.4422], ["C", 0.5, 0.5, 0.4422], ["C", 0.6667, 0.8333, 0.4422], ["C", 0.5, 1.0, 0.4422], ["C", 0.6667, 0.3333, 0.4422], ["C", 0.8333, 0.6667, 0.4422], ["C", 0.8333, 0.1667, 0.4422], ["Si", 1.0, 0.5, 0.3986], ["Si", 0.1667, 0.8333, 0.3986], ["Si", 0.0, 0.0, 0.3986], ["Si", 0.1667, 0.3333, 0.3986], ["Si", 0.3333, 0.6667, 0.3986], ["Si", 0.3333, 0.1667, 0.3986], ["Si", 0.5, 0.5, 0.3986], ["Si", 0.6667, 0.8333, 0.3986], ["Si", 0.5, 1.0, 0.3986], ["Si", 0.6667, 0.3333, 0.3986], ["Si", 0.8333, 0.6667, 0.3986], ["Si", 0.8333, 0.1667, 0.3986], ["C", 0.1667, 0.6667, 0.3841], ["C", 0.3333, 0.0, 0.3841], ["C", 0.1667, 0.1667, 0.3841], ["C", 0.3333, 0.5, 0.3841], ["C", 0.5, 0.8333, 0.3841], ["C", 0.5, 0.3333, 0.3841], ["C", 0.6667, 0.6667, 0.3841], ["C", 0.8333, 0.0, 0.3841], ["C", 0.6667, 0.1667, 0.3841], ["C", 0.8333, 0.5, 0.3841], ["C", 0.0, 0.8333, 0.3841], ["C", 0.0, 0.3333, 0.3841], ["H", 0.1667, 0.6667, 0.3595], ["H", 0.3333, 0.0, 0.3595], ["H", 0.1667, 0.1667, 0.3595], ["H", 0.3333, 0.5, 0.3595], ["H", 0.5, 0.8333, 0.3595], ["H", 0.5, 0.3333, 0.3595], ["H", 0.6667, 0.6667, 0.3595], ["H", 0.8333, 0.0, 0.3595], ["H", 0.6667, 0.1667, 0.3595], ["H", 0.8333, 0.5, 0.3595], ["H", 0.0, 0.8333, 0.3595], ["H", 0.0, 0.3333, 0.3595], ["Si", 0.9986, 0.4975, 0.9996], ["Si", 0.1655, 0.8308, 0.9996], ["Si", 0.0012, 0.9944, 0.9995], ["Si", 0.1702, 0.3335, 0.0003], ["Si", 0.3304, 0.6643, 0.9994], ["Si", 0.3307, 0.1618, 0.9982], ["Si", 0.4992, 0.4992, 0.9987], ["Si", 0.6673, 0.8307, 0.0015], ["Si", 0.4998, 0.9989, 0.0005], ["Si", 0.665, 0.3344, 0.9979], ["Si", 0.8341, 0.664, 0.001], ["Si", 0.8347, 0.1657, 0.999], ["C", 0.1656, 0.6649, 0.0141], ["C", 0.3326, 0.9979, 0.0139], ["C", 0.1661, 0.164, 0.0136], ["C", 0.3352, 0.5007, 0.0141], ["C", 0.4991, 0.8306, 0.0142], ["C", 0.4972, 0.3313, 0.0128], ["C", 0.6656, 0.6634, 0.0145], ["C", 0.835, 0.9992, 0.0139], ["C", 0.6682, 0.1681, 0.0132], ["C", 0.8324, 0.4967, 0.0141], ["C", 0.0008, 0.8308, 0.0151], ["C", 0.0006, 0.3315, 0.0137], ["Si", 0.1664, 0.6665, 0.0576], ["Si", 0.3329, 0.9997, 0.0575], ["Si", 0.1665, 0.1658, 0.0574], ["Si", 0.3341, 0.5004, 0.0577], ["Si", 0.4994, 0.8323, 0.0578], ["Si", 0.4992, 0.3328, 0.057], ["Si", 0.6659, 0.6655, 0.0579], ["Si", 0.8341, 0.0003, 0.0576], ["Si", 0.6674, 0.1676, 0.0572], ["Si", 0.833, 0.499, 0.0576], ["Si", 0.0004, 0.8329, 0.058], ["Si", 0.9997, 0.3327, 0.0575], ["C", 0.1667, 0.5, 0.0723], ["C", 0.3333, 0.8333, 0.0723], ["C", 0.1667, 1.0, 0.0723], ["C", 0.3333, 0.3333, 0.0723], ["C", 0.5, 0.6667, 0.0723], ["C", 0.5, 0.1667, 0.0723], ["C", 0.6667, 0.5, 0.0723], ["C", 0.8333, 0.8333, 0.0723], ["C", 0.6667, 1.0, 0.0723], ["C", 0.8333, 0.3333, 0.0723], ["C", 0.0, 0.6667, 0.0723], ["C", 0.0, 0.1667, 0.0723], ["Si", 0.1667, 0.5, 0.1158], ["Si", 0.3333, 0.8333, 0.1158], ["Si", 0.1667, 1.0, 0.1158], ["Si", 0.3333, 0.3333, 0.1158], ["Si", 0.5, 0.6667, 0.1158], ["Si", 0.5, 0.1667, 0.1158], ["Si", 0.6667, 0.5, 0.1158], ["Si", 0.8333, 0.8333, 0.1158], ["Si", 0.6667, 1.0, 0.1158], ["Si", 0.8333, 0.3333, 0.1158], ["Si", 0.0, 0.6667, 0.1158], ["Si", 0.0, 0.1667, 0.1158], ["C", 0.1667, 0.6667, 0.1303], ["C", 0.3333, 0.0, 0.1303], ["C", 0.1667, 0.1667, 0.1303], ["C", 0.3333, 0.5, 0.1303], ["C", 0.5, 0.8333, 0.1303], ["C", 0.5, 0.3333, 0.1303], ["C", 0.6667, 0.6667, 0.1303], ["C", 0.8333, 0.0, 0.1303], ["C", 0.6667, 0.1667, 0.1303], ["C", 0.8333, 0.5, 0.1303], ["C", 0.0, 0.8333, 0.1303], ["C", 0.0, 0.3333, 0.1303], ["Si", 0.1667, 0.6667, 0.1737], ["Si", 0.3333, 0.0, 0.1737], ["Si", 0.1667, 0.1667, 0.1737], ["Si", 0.3333, 0.5, 0.1737], ["Si", 0.5, 0.8333, 0.1737], ["Si", 0.5, 0.3333, 0.1737], ["Si", 0.6667, 0.6667, 0.1737], ["Si", 0.8333, 0.0, 0.1737], ["Si", 0.6667, 0.1667, 0.1737], ["Si", 0.8333, 0.5, 0.1737], ["Si", 0.0, 0.8333, 0.1737], ["Si", 0.0, 0.3333, 0.1737], ["C", 1.0, 0.5, 0.1881], ["C", 0.1667, 0.8333, 0.1881], ["C", 0.0, 0.0, 0.1881], ["C", 0.1667, 0.3333, 0.1881], ["C", 0.3333, 0.6667, 0.1881], ["C", 0.3333, 0.1667, 0.1881], ["C", 0.5, 0.5, 0.1881], ["C", 0.6667, 0.8333, 0.1881], ["C", 0.5, 1.0, 0.1881], ["C", 0.6667, 0.3333, 0.1881], ["C", 0.8333, 0.6667, 0.1881], ["C", 0.8333, 0.1667, 0.1881], ["Si", 1.0, 0.5, 0.2316], ["Si", 0.1667, 0.8333, 0.2316], ["Si", 0.0, 0.0, 0.2316], ["Si", 0.1667, 0.3333, 0.2316], ["Si", 0.3333, 0.6667, 0.2316], ["Si", 0.3333, 0.1667, 0.2316], ["Si", 0.5, 0.5, 0.2316], ["Si", 0.6667, 0.8333, 0.2316], ["Si", 0.5, 1.0, 0.2316], ["Si", 0.6667, 0.3333, 0.2316], ["Si", 0.8333, 0.6667, 0.2316], ["Si", 0.8333, 0.1667, 0.2316], ["C", 0.1667, 0.6667, 0.2461], ["C", 0.3333, 0.0, 0.2461], ["C", 0.1667, 0.1667, 0.2461], ["C", 0.3333, 0.5, 0.2461], ["C", 0.5, 0.8333, 0.2461], ["C", 0.5, 0.3333, 0.2461], ["C", 0.6667, 0.6667, 0.2461], ["C", 0.8333, 0.0, 0.2461], ["C", 0.6667, 0.1667, 0.2461], ["C", 0.8333, 0.5, 0.2461], ["C", 0.0, 0.8333, 0.2461], ["C", 0.0, 0.3333, 0.2461], ["H", 0.1667, 0.6667, 0.2707], ["H", 0.3333, 0.0, 0.2707], ["H", 0.1667, 0.1667, 0.2707], ["H", 0.3333, 0.5, 0.2707], ["H", 0.5, 0.8333, 0.2707], ["H", 0.5, 0.3333, 0.2707], ["H", 0.6667, 0.6667, 0.2707], ["H", 0.8333, 0.0, 0.2707], ["H", 0.6667, 0.1667, 0.2707], ["H", 0.8333, 0.5, 0.2707], ["H", 0.0, 0.8333, 0.2707], ["H", 0.0, 0.3333, 0.2707], ["O", 0.1468, 0.909, 0.7229], ["Hf", 0.6934, 0.0355, 0.8185], ["O", 0.9111, 0.1243, 0.8299], ["O", 0.6582, 0.3472, 0.9605], ["O", 0.9873, 0.8802, 0.9021], ["O", 0.5025, 0.5046, 0.6735], ["Hf", 0.1161, 0.2854, 0.8182], ["O", 0.2162, 0.9246, 0.7804], ["O", 0.9224, 0.2488, 0.8902], ["O", 0.4247, 0.4097, 0.9008], ["Ga", 0.3357, 0.2762, 0.8665], ["O", 0.8388, 0.6594, 0.6676], ["O", 0.9543, 0.9934, 0.7292], ["Hf", 0.0223, 0.749, 0.8705], ["O", 0.1012, 0.1496, 0.9136], ["O", 0.1817, 0.3434, 0.9629], ["O", 0.9131, 0.7772, 0.7737], ["O", 0.5668, 0.0209, 0.8977], ["O", 0.5068, 0.9583, 0.7881], ["Hf", 0.5894, 0.9785, 0.7464], ["Hf", 0.1623, 0.5185, 0.6965], ["O", 0.1849, 0.2174, 0.7199], ["Hf", 0.8258, 0.8087, 0.9344], ["Hf", 0.8353, 0.3408, 0.7579], ["Ga", 0.9303, 0.9157, 0.8045], ["O", 0.9961, 0.5059, 0.6675], ["O", 0.2316, 0.6907, 0.7897], ["Hf", 0.8679, 0.3838, 0.8686], ["O", 0.3456, 0.3926, 0.8279], ["O", 0.1616, 0.8259, 0.9612], ["O", 0.7682, 0.1475, 0.7752], ["O", 0.6692, 0.339, 0.7792], ["O", 0.0048, 0.3476, 0.7224], ["Hf", 0.6098, 0.4329, 0.9243], ["O", 0.9686, 0.5306, 0.7784], ["O", 0.1819, 0.4905, 0.9141], ["O", 0.7281, 0.709, 0.7207], ["O", 0.3174, 0.6556, 0.9612], ["Ga", 0.6769, 0.1721, 0.6893], ["O", 0.6674, 0.3333, 0.8912], ["O", 0.5049, 0.7679, 0.9155], ["O", 0.7123, 0.2125, 0.8426], ["O", 0.3172, 0.1439, 0.9606], ["Hf", 0.1367, 0.6515, 0.932], ["Ga", 0.33, 0.989, 0.6913], ["O", 0.9426, 0.6396, 0.7198], ["Hf", 0.1651, 0.0657, 0.754], ["O", 0.974, 0.5664, 0.8995], ["Hf", 0.3861, 0.5574, 0.9261], ["Hf", 0.0892, 0.7302, 0.7569], ["O", 0.0447, 0.4195, 0.8359], ["O", 0.8313, 0.6665, 0.9638], ["O", 0.0823, 0.0981, 0.7918], ["O", 0.4978, 0.5055, 0.9596], ["Hf", 0.5209, 0.14, 0.8683], ["O", 0.5335, 0.7699, 0.7361], ["Hf", 0.9722, 0.1591, 0.7022], ["Ga", 0.3265, 0.8786, 0.8096], ["O", 0.7134, 0.6297, 0.9091], ["Hf", 0.5076, 0.3505, 0.7934], ["O", 0.3331, 0.5084, 0.7173], ["Ga", 0.4822, 0.59, 0.8287], ["Ga", 0.523, 0.8391, 0.8738], ["O", 0.3226, 0.6599, 0.668], ["Hf", 0.0282, 0.2697, 0.9301], ["Hf", 0.6767, 0.6974, 0.7688], ["O", 0.9826, 0.9915, 0.6698], ["O", 0.3428, 0.1263, 0.8919], ["O", 0.7412, 0.3373, 0.7177], ["O", 0.14, 0.3332, 0.6694], ["O", 0.9041, 0.5623, 0.8434], ["O", 0.4658, 0.9472, 0.8436], ["O", 0.629, 0.5625, 0.8084], ["O", 0.4825, 0.6774, 0.7921], ["O", 0.4636, 0.0288, 0.7227], ["Hf", 0.3218, 0.5923, 0.7622], ["O", 0.9524, 0.8811, 0.845], ["O", 0.208, 0.6595, 0.7313], ["Hf", 0.6421, 0.9788, 0.9352], ["O", 0.1921, 0.8288, 0.9034], ["O", 0.4516, 0.231, 0.835], ["O", 0.8389, 0.1605, 0.96], ["O", 0.5102, 0.0263, 0.6669], ["O", 0.7498, 0.8905, 0.7914], ["Hf", 0.936, 0.8241, 0.7035], ["O", 0.5102, 0.4894, 0.7532], ["O", 0.0031, 0.4981, 0.9619], ["O", 0.0016, 0.9738, 0.9616], ["O", 0.8371, 0.178, 0.666], ["O", 0.5086, 0.9965, 0.9634], ["O", 0.1662, 0.7752, 0.8377], ["O", 0.1777, 0.848, 0.6682], ["O", 0.1426, 0.1881, 0.8566], ["O", 0.3469, 0.1653, 0.6729], ["O", 0.3731, 0.2241, 0.756], ["Ga", 0.5668, 0.6907, 0.6983], ["O", 0.4279, 0.65, 0.8616], ["Hf", 0.3911, 0.3562, 0.7167], ["Hf", 0.1895, 0.0141, 0.927], ["Hf", 0.9325, 0.0382, 0.8726], ["O", 0.809, 0.9741, 0.9127], ["O", 0.677, 0.8342, 0.9633], ["O", 0.7537, 0.0841, 0.7165], ["O", 0.7052, 0.9225, 0.8557], ["Ga", 0.0625, 0.5848, 0.8179], ["Ga", 0.8338, 0.4973, 0.6901], ["O", 0.6854, 0.3379, 0.6656], ["O", 0.6575, 0.8278, 0.6688], ["O", 0.189, 0.4044, 0.7791]]}, "definitions": "The barrier for holes is the channel's valence edge less the insulator's, and that for electrons is the insulator's conduction edge less the channel's. By our own rule, the glass's valence edge passes over one filled level for every 20 anions, which in oxides usually puts it 0.2 to 0.7 eV under the highest, and with nitrogen can put it further. Its conduction edge passes over up to as many empty levels that are spread over fewer than ten atoms.", "run_times": ["r²SCAN and HSE06 on the channel's crystal (8 atoms): 8 s on 16 vCPUs (Intel Xeon).", "melt, quench and vibrations of the glass with PET-MAD, 6 runs (114 atoms): 1,248 to 3,515 s each on 4 vCPUs (AMD EPYC, Intel Xeon).", "r²SCAN relaxation of the glass in the DFT code, 6 runs (114 atoms): 141 to 385 s each on 16 vCPUs (AMD EPYC).", "levels of the glass in the DFT code, once with HSE06 and twice with dielectric-dependent PBE0, 6 runs (114 atoms): 635 to 1,113 s each on 16 vCPUs (AMD EPYC, Intel Xeon).", "melt and quench of the insulator on the channel with PET-MAD, 10 runs (277 atoms): 1,128 to 1,745 s each on 16 vCPUs (AMD EPYC).", "r²SCAN relaxation of the stack in the DFT code, 10 runs (373 atoms): 254 to 435 s each on 16 vCPUs (Intel Xeon)."]}